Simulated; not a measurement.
{"formula": "Ta2Co5AlB2", "space_group": "P4/mbm", "property": "plasma frequency and Fermi velocity", "method": {"name": "r²SCAN", "program": "The DFT code and BoltzTraP2 26.3.1", "known_error": "In our tests on 28 metals, its plasma frequencies missed the measured ones by 13% in the median and were mostly too high, most of all in the magnets Fe and FeSn, at 1.7 and 2.6 times the measured."}, "notes": ["BoltzTraP2 interpolated the bands from 1620 irreducible k-points. The sums over the Fermi surface are at 300 K, without spin–orbit coupling. The plasma frequency is Drude's, unscreened. All electrons are taken to have one mean free path λ, which isn't calculated. Correlations that make electrons heavier are left out.", "These are the figures of the magnetic order that is given, and can change much with that order.", "The remaining notes are on the crystal's structure and ground state.", "r²SCAN puts the magnetic metals Cr, Fe and Co too low in energy beside many of their compounds, so one that has been made can seem unstable, most of all where that element is among its competing phases.", "r²SCAN can give a metal moments that are too large, or that the real one lacks, and can choose the wrong order."], "structure": {"cell": {"a": 8.683, "c": 2.888}, "sites": [["Ta", "4g", 0.178, 0.678, 0], ["Co", "2c", 0, 0.5, 0.5], ["Co", "8j", 0.0664, 0.2208, 0.5], ["Al", "2a", 0, 0, 0], ["B", "4g", 0.3796, 0.8796, 0]], "relaxed_in": "r²SCAN", "starting_structure": "a calculated one from the Alexandria database"}, "values": {"plasma_frequency_eV": 2.48, "rms_fermi_velocity_1e5_m_per_s": 2.29, "resistivity_times_mean_free_path_1e-16_ohm_m2": 20.6, "lowest_plasma_frequency_eV": 1.67, "highest_plasma_frequency_eV": 3.6, "resistivity_times_mean_free_path_along_best_axis_1e-16_ohm_m2": 11.0, "resistivity_times_mean_free_path_along_worst_axis_1e-16_ohm_m2": 36.5, "spin_polarisation_of_current_percent": 94}, "ground_state": {"method": "r²SCAN", "program": "dft", "energy_above_hull_meV_per_atom": 23, "magnetic_order": "ferromagnetic"}, "notes_on_the_results": {"notes": ["The plasma frequency is 1.67 eV in the ab plane and 3.60 along c, with a root mean square of 2.48.", "The resistivity times λ is 36.5 × 10⁻¹⁶ Ω m² in the ab plane and 11.0 along c, with a harmonic mean of 20.6.", "The mean plasma frequency is 2.44 eV for the majority spin and 0.44 eV for the minority spin, which add in squares. In these sums the two spins have 0.44 and 0.05 states per eV and atom, with root-mean-square velocities of 2.37 and 1.28 × 10⁵ m/s. With one relaxation time, the current's spin polarisation is 94%, in favour of the majority spin."]}, "run_times": {"this_property": ["r²SCAN single point with band energies, 14 runs (20 atoms, 384 k-points, spin-polarised): from 21 s (bands at 50 k-points) to 2.5 min (bands at 324 k-points) on 16 vCPUs, summing to 19 min.", "BoltzTraP2, band interpolation and Boltzmann transport, 5 runs (20 atoms): from 7 s (20 bands, 50 irreducible k-points) to 36 s (21 bands, 1,620 irreducible k-points) on 4 vCPUs (AMD EPYC), summing to 70 s.", "Together these used 5.2 vCPU-hours."]}}